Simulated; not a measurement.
{"formula": "AgCuIn2S4", "space_group": "I-4", "property": "infrared spectrum", "method": {"name": "r²SCAN, from the harmonic vibrations at Γ and the Born charges", "program": "dft", "known_error": "In our tests of r²SCAN on 200 measured infrared and Raman lines of 41 crystals, half of the frequencies were within 1.6% and nine in ten within 7%, soft ones worst, but no intensity was compared with a measurement."}, "notes": ["By symmetry, the optical modes are 3A, seen in Raman spectra alone; and 6B + 6E, seen in both Raman and infrared spectra.", "The lines are at their harmonic, transverse frequencies. Stability away from Γ wasn't calculated. Only some are described one by one, mostly the strongest. Intensities are areas, averaged over directions and for a mole of the formula as it's written. A relative one has the largest as 100. Brackets give the direction of the field that is absorbed. Only the main shares of the kinetic energy are given. A line with no motion named may still stretch bonds.", "The remaining notes are on the crystal's structure and ground state.", "r²SCAN puts Cu's and Ag's filled d levels too high, so such a compound's gap is typically 0.6 to 1.1 eV too narrow, and can close."], "caution": "Some of these results are doubtful; see the notes after them.", "structure": {"cell": {"a": 5.67, "c": 11.361}, "sites": [["Ag", "2a", 0, 0, 0], ["Cu", "2c", 0, 0.5, 0.25], ["In", "2b", 0, 0, 0.5], ["In", "2d", 0, 0.5, 0.75], ["S", "8g", 0.2318, 0.2588, 0.3668]], "relaxed_in": "r²SCAN", "starting_structure": "a calculated one from the Materials Project"}, "values": {"infrared_active_lines": 12, "strongest_line_cm-1": 280, "its_intensity_km_per_mol": 581, "total_intensity_km_per_mol": 2071, "highest_polar_longitudinal_frequency_cm-1": 340, "lines": [{"frequency_cm-1": 48, "symmetry": "E (⊥ c)", "relative_intensity": 0, "raman_active": true, "kinetic_energy": "Ag 55%, Cu 18%"}, {"frequency_cm-1": 217, "symmetry": "B (∥ c)", "relative_intensity": 67, "raman_active": true, "kinetic_energy": "S 78%", "motion": "stretches Cu–S"}, {"frequency_cm-1": 226, "symmetry": "E (⊥ c)", "relative_intensity": 89, "raman_active": true, "kinetic_energy": "S 80%"}, {"frequency_cm-1": 280, "symmetry": "E (⊥ c)", "relative_intensity": 100, "raman_active": true, "kinetic_energy": "S 78%, In 19%"}, {"frequency_cm-1": 302, "symmetry": "B (∥ c)", "relative_intensity": 17, "raman_active": true, "kinetic_energy": "S 88%"}, {"frequency_cm-1": 312, "symmetry": "E (⊥ c)", "relative_intensity": 36, "raman_active": true, "kinetic_energy": "S 87%"}, {"frequency_cm-1": 319, "symmetry": "B (∥ c)", "relative_intensity": 46, "raman_active": true, "kinetic_energy": "S 86%"}], "all_absorbing_lines_cm-1": [48, 61, 80, 82, 129, 149, 217, 226, 280, 302, 312, 319], "their_relative_intensities": [0, 0, 0, 0, 1, 0, 67, 89, 100, 17, 36, 46]}, "ground_state": {"method": "r²SCAN", "program": "dft", "energy_above_hull_meV_per_atom": 6, "magnetic_order": "none"}, "notes_on_the_results": {"notes": ["The second strongest line, at 226 cm⁻¹, is 89% as strong as the strongest, so a small error could make them change places.", "The Born charges, as means over directions and each element's atoms, are 1.11 for Ag, 0.95 for Cu, 2.90 for In and −1.96 for S."]}, "run_times": {"this_property": ["r²SCAN DFPT Γ-point phonons, permittivity and Born charges with their ground state (8 atoms, 200 k-points, 3,520-point k-mesh for the field's response in a reduced basis): 26 min on 32 vCPUs (Intel Xeon)."]}}